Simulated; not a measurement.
{"formula": "SrCaTe2", "space_group": "R-3m", "property": "lattice thermal conductivity", "of": {"temperature_K": 300}, "method": {"name": "the phonons' Boltzmann equation with three-phonon, four-phonon and isotope scattering, and wave-like tunnelling between branches, on forces from r²SCAN+rVV10", "program": "The DFT code, phono3py 4.13 and FourPhonon 1.3, with our own scripts for the force constants", "known_error": "In our test of r²SCAN near 300 K on 44 crystals that are bonded in three dimensions, it lay typically 13% above single crystals' measured values and 50% above polycrystals', and one in ten was off by a factor of 2."}, "notes": ["Sr and Ca are ordered here on sites with like surroundings, over which a real sample may mix them at random. The conductivity is the ordered model's. Scattering by disorder is left out, so the disordered alloy's may be several times lower, above all where it mixes unlike masses.", "The conductivity is a mean over directions, for the perfect lattice as it is at 0 K, whether or not that survives to this temperature.", "The force constants were fitted to the forces in 108 randomly displaced supercells, with Born charges found by perturbation theory with r²SCAN.", "The strongest bonds set the cubic forces' share, which says little of a loosely held atom.", "The carriers' medians are weighted by the heat that each mode carries, and that of the free path needn't be the product of the other two. These medians follow whichever modes still carry the heat, so more scattering can raise them.", "Branches are counted from the lowest at each wavevector.", "The phonons' mesh has 3,249 wavevectors, and a listed mode's share of the heat is that of all its equivalent wavevectors together. The modes nearest Γ also stand for the longer waves that the mesh misses, so their shares, and those of the lowest frequencies, depend on the mesh.", "Tunnelling between branches is in the conductivity, and is left out of the shares of the heat and of the medians. Tunnelling isn't calculated again for any figure in grains, with one isotope or without four-phonon scattering.", "The grains' walls are taken to scatter every phonon.", "Wavevectors q are in the reciprocal axes of the conventional cell.", "The values leave out spin–orbit coupling.", "The remaining notes are on the crystal's structure and ground state.", "The gap in r²SCAN+rVV10 is typically 20 to 30% too narrow, by our tests.", "With spin–orbit coupling a gap in r²SCAN+rVV10 is usually too narrow, so it needn't be nearer the real one than the gap without."], "structure": {"cell": {"a": 4.6, "c": 22.555}, "sites": [["Sr", "3a", 0, 0, 0], ["Ca", "3b", 0, 0, 0.5], ["Te", "6c", 0, 0, 0.2458]], "relaxed_in": "r²SCAN+rVV10", "starting_structure": "a calculated one from the Alexandria database"}, "values": {"conductivity_W_per_m_K": 6.8, "conductivity_by_axis_W_per_m_K": {"a": 6.6, "b": 6.6, "c": 7.1}, "isotopically_pure_conductivity_W_per_m_K": 7.0, "conductivity_in_100_nm_grains_W_per_m_K": 4.6, "lattice_thermal_diffusivity_mm2_per_s": 5.8, "isochoric_heat_capacity_MJ_per_m3_K": 1.17, "heat_carriers": {"median_free_path_nm": 31, "median_speed_km_per_s": 1.8, "median_lifetime_ps": 16, "percent_of_heat_capacity_that_carries_half_the_heat": 6.2}, "frequency_below_which_heat_is_carried_cm-1": {"50%": 56, "90%": 94}, "percent_of_heat_by_frequency_cm-1": {"0 to 20": 11, "20 to 40": 17, "40 to 60": 30, "60 to 80": 22, "80 to 100": 15, "100 to 120": 3, "over 120": 3}, "percent_of_heat_by_branch": {"1": 32, "2": 23, "3": 19, "4": 8, "5": 8, "6": 5, "7 to 12": 4}, "modes_that_carry_the_most_heat": [{"branch": 1, "at": "q = (1/19, 1/19, 0)", "equivalent_wavevectors": 6, "frequency_cm-1": 15, "speed_km_per_s": 1.9, "lifetime_ps": 600, "percent_of_heat": 2.5}, {"branch": 3, "at": "q = (0, 0, 1/3)", "equivalent_wavevectors": 2, "frequency_cm-1": 18, "speed_km_per_s": 3.7, "lifetime_ps": 230, "percent_of_heat": 1.9}, {"branch": 1, "at": "q = (1/19, 1/19, 2/3)", "equivalent_wavevectors": 12, "frequency_cm-1": 24, "speed_km_per_s": 1.8, "lifetime_ps": 250, "percent_of_heat": 1.6}, {"branch": 1, "at": "q = (0, 1/19, 1/3)", "equivalent_wavevectors": 6, "frequency_cm-1": 13, "speed_km_per_s": 2.1, "lifetime_ps": 220, "percent_of_heat": 1.3}, {"branch": 2, "at": "q = (1/19, 0, 1/3)", "equivalent_wavevectors": 6, "frequency_cm-1": 14, "speed_km_per_s": 2.2, "lifetime_ps": 130, "percent_of_heat": 0.9}, {"branch": 1, "at": "q = (1/19, 0, 1/3)", "equivalent_wavevectors": 6, "frequency_cm-1": 13, "speed_km_per_s": 2.0, "lifetime_ps": 150, "percent_of_heat": 0.9}, {"branch": 1, "at": "q = (2/19, 1/19, 1/3)", "equivalent_wavevectors": 12, "frequency_cm-1": 24, "speed_km_per_s": 1.9, "lifetime_ps": 120, "percent_of_heat": 0.8}, {"branch": 2, "at": "q = (2/19, 0, 1/3)", "equivalent_wavevectors": 6, "frequency_cm-1": 20, "speed_km_per_s": 1.9, "lifetime_ps": 190, "percent_of_heat": 0.7}], "heat_capacity_weighted_anharmonic_linewidth_percent_of_frequency": 1.1, "cubic_forces_at_classical_thermal_displacements_percent_of_harmonic": 20, "four_phonon_percent_of_heat_carrying_phonons_scattering": 11, "tunnelling_percent_of_conductivity": 1}, "ground_state": {"method": "r²SCAN+rVV10", "program": "dft", "energy_above_hull_meV_per_atom": 6, "magnetic_order": "none"}, "notes_on_the_results": {"notes": ["The conductivity would be 15% higher without four-phonon scattering, and 2% lower in the relaxation-time approximation.", "Our own correction for the longest sound waves, which phono3py's mesh samples poorly, gives 4% of the conductivity.", "A separate calculation of its harmonic spectrum, by frozen waves, found no imaginary mode at its own wavevectors."]}, "run_times": {"this_property": ["Drawing of randomly displaced supercells: 1 s on 4 vCPUs (AMD EPYC).", "r²SCAN+rVV10 single point, 60 runs: from 38 s (16 atoms, 2×2×2 k-mesh) to 2.2 min (32 atoms, 4 k-points) on 4 vCPUs, summing to 79 min.", "r²SCAN+rVV10 single point, 52 runs: from 22 s (20 atoms, 16 k-points) to 95 s (32 atoms, 18 k-points) on 16 vCPUs, summing to 33 min.", "r²SCAN DFPT permittivity and Born charges with their ground state (4 atoms, 108 k-points, 144-point k-mesh for the field's response in a reduced basis): 1.9 min on 4 vCPUs (Intel Xeon).", "phono3py and FourPhonon, phonon Boltzmann transport with three-phonon scattering and randomly sampled four-phonon processes, after a fit of force constants to given forces (4 atoms, 3,249 three-phonon q-points): 3.1 min on 16 vCPUs (AMD EPYC).", "Together these used 15 vCPU-hours."]}}